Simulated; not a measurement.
{"formula": "CoAl2", "space_group": "I4/mmm", "property": "optical response and colour of a metal", "method": {"name": "r²SCAN", "program": "dft", "known_error": "In our tests on 21 metals, its reflectance near 633 nm missed the measured one by 4 percentage points in the median, but by 19 to 28 in copper, TiN and AuAl₂, and in an earlier test by 38 in VN."}, "notes": ["The spectrum is that of independent particles, without local fields or spin–orbit coupling. The free electrons' damping isn't calculated, but taken as 0.1 eV. The transitions between bands are smeared by 0.1 eV, and their lifetimes, which would smooth peaks and dips, are left out.", "A reflectance is a flat surface's at normal incidence, and the colour is that of its mirror reflection in daylight. They and ε are means over polarisations. The film is free-standing and has that mean ε, and the sunlight is AM1.5G. The sphere is far smaller than the wavelength, and a value for a range is a mean over photon energy. The dip is the lowest clear local minimum from 390 to 750 nm, and its place is only rough.", "These are the figures of the magnetic order that is given, and can change much with that order. The plasma energy and colour can be far off if the moments are false.", "The lowest plasmon is taken as the first energy at which ε₁ rises through zero with an ε₂ under 2, or under 5 if that zero is sharp. The strongest peak of energy loss can lie far higher. Over 8 eV ε₁ often grazes zero, so the plasmon can be many eV wide, and another zero could have counted. Its energy hasn't been tested against measurement.", "The remaining notes are on the crystal's structure and ground state.", "r²SCAN puts the magnetic metals Cr, Fe and Co too low in energy beside many of their compounds, so one that has been made can seem unstable, most of all where that element is among its competing phases.", "r²SCAN can give a metal moments that are too large, or that the real one lacks, and can choose the wrong order."], "values": {"unscreened_plasma_energy_of_free_electrons_eV": 4.24, "least_unscreened_plasma_energy_over_polarisations_eV": 3.36, "polarisation_of_plasmon_and_onset": "across c", "lowest_plasmon_eV": 18.61, "interband_onset_eV": null, "reflectance_percent": {"450 nm": 52, "550 nm": 53, "633 nm": 50, "650 nm": 49}, "permittivity_at_633_nm": {"ε1": 16, "ε2": 21}, "dip_in_reflectance": {"wavelength_nm": 680, "reflectance_percent": 47}, "interband_ε2": {"0.5 eV": 8.4, "0.75 eV": 8.4, "1 eV": 11, "1.25 eV": 19, "1.5 eV": 23, "2 eV": 23, "3 eV": 23, "5 eV": 16}, "colour_CIELAB": {"L*": 78, "a*": -1, "b*": 1, "C*": 1}, "sunlight_absorbed_by_an_opaque_piece_percent": 49, "daylight_through_a_10_nm_film_percent": 18, "width_of_hyperbolic_range_eV": 0.0, "absorption_of_a_small_sphere_in_water_um2_per_um3": {"400 to 700 nm": 9.1, "700 to 1350 nm": 3.8}, "mean_interband_ε2_from_800_to_2500_nm": 14}, "structure": {"cell": {"a": 3.032, "c": 8.355}, "sites": [["Co", "2a", 0, 0, 0], ["Al", "4e", 0, 0, 0.3455]], "relaxed_in": "r²SCAN", "starting_structure": "a calculated one from the Alexandria database"}, "ground_state": {"method": "r²SCAN", "program": "dft", "energy_above_hull_meV_per_atom": 49, "magnetic_order": "ferromagnetic"}, "notes_on_the_results": {"notes": ["The free electrons' plasma energy is 4.24 eV (4.6 across c and 3.4 along c). The plasmon is given for light polarised across c, where the crystal conducts best. That polarisation's ε₁ first rises through zero at 0.83 eV, but with an ε₂ of 13 that is too damped to count as a plasmon. The lowest zero that is sharp, or has little loss, is the plasmon at 18.61 eV.", "Up to 8 eV, the mean ε₂ of the transitions between bands has local peaks of 23 at 1.5 eV, 25 at 2.2 eV, 25 at 2.9 eV and 20 at 3.9 eV. For light polarised across c, the ε₂ of the transitions between bands is already over 1 at 0.3 eV, the lowest energy that is looked at, so no onset is given. A clear window, in which it stays under 1 just above the plasmon, is looked for only where the plasmon lies under 5 eV.", "Between 0.5 and 5 eV, a small sphere of it in water absorbs with its most prominent peak at 0.80 eV, where its cross-section for each volume is 5.2 μm² per μm³ and ε is −2.8 + 14i for the polarisation that absorbs most. By 5 eV that cross-section has risen further, to 33. The sphere's plasmon needs ε₁ near −3.5 and a small ε₂.", "From 3.97 eV to 4.47 eV, ε₁ is negative for one polarisation and positive for another, and that is the widest of several such stretches. But to count as hyperbolic it has to be larger in size than ε₂ in both, and no such range is 0.05 eV wide. Within that stretch it comes nearest at 4.16 eV, where ε is −2.4 + 18i across c and 4.2 + 15i along c."]}, "run_times": {"this_property": ["r²SCAN single point with independent-particle optics (3 atoms, 6,400 k-points, 3,200-point k-mesh for the optics, 32 bands, k·p interpolation between the k-points, spin-polarised): 66 s on 4 vCPUs (AMD EPYC)."]}}